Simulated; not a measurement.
{"formula": "CrVS4", "space_group": "P-6m2", "property": "band gap and magnetic moments under pressure", "method": {"name": "r²SCAN+rVV10, from cells of slightly less and more volume with the shape and atoms relaxed, at 0 K", "program": "dft", "known_error": "In our tests of r²SCAN on nine mostly stiff crystals without moments, the gap's dE/d ln V was on average 1.0 eV from the measured one and its dE/dP 7 meV per GPa, though a soft crystal's error per GPa can be many times that, and those tests say nothing of a magnet's slopes."}, "notes": ["Its molecules, chains or layers are only weakly bound to one another, so the modulus, and any slope per GPa, is rough.", "The remaining notes are on the crystal's structure and ground state.", "r²SCAN+rVV10 can choose the wrong magnetic order, or give one to a crystal that really has none."], "caution": "Some of these results are doubtful; see the notes after them.", "values": {"gap_slope_with_pressure_meV_per_GPa": -94.3, "gap_slope_with_log_volume_eV": 3.22, "least_direct_gap_slope_with_log_volume_eV": null, "log_moment_slope_with_log_volume": 0.73, "hydrostatic_bulk_modulus_GPa": 34.2}, "structure": {"cell": {"a": 3.147, "c": 12.162}, "sites": [["Cr", "1a", 0, 0, 0], ["V", "1d", "1/3", "2/3", 0.5], ["S", "2g", 0, 0, 0.3777], ["S", "2h", "1/3", "2/3", 0.1188]], "relaxed_in": "r²SCAN+rVV10", "starting_structure": "a guess, made by putting other elements into another crystal's structure, and relaxing or resizing it with learned potentials"}, "ground_state": {"method": "r²SCAN+rVV10", "program": "dft", "energy_above_hull_meV_per_atom": 103, "band_gap_eV": 0.1, "magnetic_order": "ferrimagnetic"}, "notes_on_the_results": {"notes": ["With 1% less and more volume (steps of 0.01 in ln V), and the shape and atoms relaxed, in the same magnetic order, the pressure changes by +0.36 and −0.33 GPa, which is a bulk modulus of 34.2 GPa. Each 1% of volume changes a by 0.13% and c by 0.74%.", "The r²SCAN+rVV10 gap changes by −33 meV when squeezed and by +31 meV when stretched, so dE/d ln V is 3.22 eV and dE/dP is −94.3 meV per GPa.", "The least direct gap changes by −37 meV when squeezed and by +20 meV when stretched. Those make no single slope. The squeezed side alone gives a dE/d ln V of 3.66 eV and the stretched side 1.99, and neither counts as a result.", "The integral of the spin density's size, which is 0.58 μB per atom, changes by −0.75% when squeezed and by +0.71% when stretched, so d ln m/d ln V is 0.73. The net moment changes by −0.001 and +0.001 μB per formula unit.", "The remaining notes are on the crystal's structure and ground state.", "The crystal's relaxation began in space group P3m1 with 6 atoms in the primitive cell, and ended within 0.03 Å of the higher symmetry of space group P-6m2.", "In its magnetic order, a distortion strains the crystal by up to 0.2% and shifts atoms by up to 0.01 Å, which is averaged out in the structure that is given.", "Calculated moments can open a gap as narrow as this crystal's in one that is really a metal, as r²SCAN's do in TaSe₂, though a real gap may also be wider."]}, "run_times": {"this_property": ["r²SCAN+rVV10 relaxation in a fixed cell, 7 runs (24 atoms, 100 k-points, spin-polarised): from 49 s (1 step) to 2.7 min (4 steps) on 16 vCPUs (AMD EPYC), summing to 12 min.", "r²SCAN+rVV10 single point with band energies, 3 runs (24 atoms, 100 k-points, spin-polarised): from 1.9 min (bands at 117 k-points) to 2.3 min (bands at 185 k-points) on 16 vCPUs (AMD EPYC), summing to 6.5 min.", "Together these used 4.9 vCPU-hours."]}}